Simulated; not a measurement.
{"formula": "Ag2Au3S3", "space_group": "C2", "property": "Mössbauer parameters", "of": {"nucleus": "197Au"}, "method": {"name": "r²SCAN+rVV10", "program": "dft", "known_error": "Those of linear gold(I) were 11 to 38% too small, and those of square-planar gold(III) up to 1.9 mm/s off, most of all where the measured one is near zero."}, "notes": ["Spin–orbit coupling is left out, which can move the gradients at and beside Au. In our tests it moved some heavy elements' by next to nothing, and Bi's in Bi₂Se₃ by over half.", "The line was fitted to shifts from −1.47 to +2.45 mm/s, so one outside that range may be further off."], "caution": "The crystal's structure or ground state is in some doubt; see the notes after the results.", "structure": {"cell": {"a": 9.759, "b": 7.425, "c": 4.895, "beta": 81.28}, "sites": [["Ag", "4c", 0.1882, 0, 0.6306], ["Au", "2a", 0, 0.232, 0], ["Au", "4c", 0.1358, 0.7026, 0.1004], ["S", "2b", 0, 0.7986, 0.5], ["S", "4c", 0.1791, 0.227, 0.2565]], "relaxed_in": "r²SCAN+rVV10", "starting_structure": "a calculated one from the Alexandria database"}, "values": {"sites": {"Au1": {"isomer_shift_mm_per_s": null, "quadrupole_splitting_mm_per_s": -5.12, "Vzz_1e21_V_per_m2": -48.3, "asymmetry": 0.02, "Vzz_axis": "towards a neighbouring S"}, "Au2": {"isomer_shift_mm_per_s": null, "quadrupole_splitting_mm_per_s": -4.23, "Vzz_1e21_V_per_m2": -39.9, "asymmetry": 0.07, "Vzz_axis": "towards a neighbouring S"}}}, "ground_state": {"method": "r²SCAN+rVV10", "program": "dft", "energy_above_hull_meV_per_atom": 123, "magnetic_order": "none"}, "notes_on_the_results": {"notes": ["The parameters are for atoms at rest. Velocities are for the γ ray of 77.3 keV. The splitting has the sign of eQVzz, for the ground level's tabulated quadrupole moment Q of +547 mb (Stone, IAEA, INDC(NDS)-0833, 2021). A site's number counts its element's sites in the structure's order.", "At Au1 the isomer shift comes out as +2.87 mm/s.", "At Au2 the isomer shift comes out as +1.97 mm/s.", "By Löwdin's projections in the DFT code, Au1's d orbitals hold 9.64 electrons, and dxy + dx²−y² − (dxz + dyz)/2 − dz² is +0.27, with z along the axis of Vzz; Au2's d orbitals hold 9.64 electrons, and dxy + dx²−y² − (dxz + dyz)/2 − dz² is +0.25, with z along the axis of Vzz. These counts move charge from anions to cations, so they compare only between sites with like neighbours, and to about 0.03 electron. A positive imbalance makes Vzz more positive, but uneven p orbitals, which aren't counted, often outweigh it.", "The isomer shift is against a source in Pt, from the density at the nucleus by a straight line that is fitted to the measured shifts of 12 sites. It misses those by nearly a fifth of their range, so the shift isn't given as a value.", "The remaining notes are on the crystal's structure and ground state.", "The crystal's relaxation moved far from the starting structure."]}, "run_times": {"this_property": ["r²SCAN+rVV10 single point with electric field gradients (8 atoms, 2,548 k-points): 50 s on 16 vCPUs (Intel Xeon).", "r²SCAN+rVV10 single point with electric field gradients on a coarser k-mesh as a check (8 atoms, 1,176 k-points): 3.0 min on 4 vCPUs (Intel Xeon).", "r²SCAN+rVV10 single point (8 atoms, 512 k-points): 22 s on 16 vCPUs (AMD EPYC).", "Together these used 31 vCPU-minutes."]}}